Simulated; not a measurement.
{"what": "Modifying a surface, as before an etch: added Br, on bare Mo(211)", "coverage": "12 Br atoms in the cell, which is 12.4 per nm², or 3/2 for each (1×1) cell of the unreconstructed face", "series": "The coverage changes, through 1, 2, 4, 6, 8, 12 and 16 in the cell.", "method": "Plane-wave PAW DFT in our DFT code, with a smooth cutoff centred on 570 eV, a shifted 3×4 mesh, a dipole correction, and Gaussian smearing of 0.2 eV, extrapolated to zero. Slabs and gases were relaxed in r²SCAN+rVV10. RPBE and rev-vdW-DF2 are single points on the r²SCAN+rVV10 structures and lattice, and of those only rev-vdW-DF2 has dispersion. The cell keeps the untreated lattice, so a modified layer can be strained. Energies have no zero-point, thermal or spin–orbit terms, and none is a barrier. Each slab's energy had a search for lower electronic states, spin-polarised ones included. Each gas is the lowest of a few shapes, in each functional's own lowest spin, which needn't be the measured ground state.", "starting_surface": "Mo₆₄, over 96.8 Å². The slab was cut from the bulk crystal, with 8 atomic layers. The lowest 3 are held at the bulk's places.", "search": "Basin hopping with short anneals, on the learned potentials PET-MAD-XS and PET-MAD-S (1.6), which have no spin, tried 15,431 structures, with the added atoms on the surface, in its bonds and beneath it. From the lowest, 200 more were tried on another learned potential. The lowest structures at a neighbouring coverage (after a further search) and with other added elements were also tried here, first on a learned potential. The surface's own atoms could move, but none was added or lost. A structure didn't count if a molecule had come off, if two like added atoms had bonded, if one lay among the held atoms, or if it stood over 6 Å above the starting top. As that limit had refused lower structures here, a last search of 3,176 more, and then on the other potential, allowed 9 Å. DFT calculated 13 of them and relaxed 9, with PET-MAD-S choosing the optimiser's steps. 14 others went uncalculated, for want of time. The lowest in this cell needn't be the real surface's form, nor one that it can reach.", "known_errors": "This kind's check against measurements passed for structures, and missed for energies and levels. In r²SCAN+rVV10, 25 bond lengths of adatoms on metals, Si and Ge were off by a mean 1.3% (0.03 Å), and the commonest site was right in all 30 layers, though for I on Ni(100) the lowest structure was a rebuilt one, and not the measured overlayer. It overbound H, O, Cl and I on metals by a mean 12% of the bond to the free atom (0.41 eV in 14 cases, against a mark of 8%), and by 28% in the four with a halogen. On those 14, rev-vdW-DF2 erred by 12% and RPBE by 5%. They take the lowest calculated coverage, which can be below the measured one. In r²SCAN+rVV10, eight changes of a work function, ionisation energy or electron affinity were off by a mean 38% (0.51 eV, against a mark of 25%), and 11 of 12 measured signs were right. The largest error was 87% (2.6 eV), for O on diamond, where the search found a rebuilt layer that the real surface needn't have. Against nine measured enthalpies of reactions among main-group gases, the bare electronic energies were off by a mean 2% (0.16 eV) in r²SCAN+rVV10, 8% in RPBE, 5% in rev-vdW-DF2 and 2% in HSE06. Against four of tungsten's fluorides, which also lack spin–orbit coupling, r²SCAN+rVV10 overbound by a mean 7% (0.9 eV). Removal energies haven't been checked against measurements, and aren't etch rates. They can jump by several eV between coverages, with how well the hole heals. Of about 1,600 whose remaining atoms another calculation also reached, a fifth were over 10% lower with the rest in its lowest known form. RPBE's removal energies can be far below the others'. In one test each on Si, TiN and HfO₂, relaxing the slabs in RPBE at its own volume raised them by 1, 5 and 19% (up to 0.65 eV), which closed under a fifth of that difference. A second search, twice as hard and from another seed, ended over 0.05 eV a cell above or below the first in 3 of 78 plain overlayers, and in 33 of 76 rebuilt layers. Those 33 differed by a median 3% of the mean reaction energy (0.04 eV), and four by over 10%. On the same structures and one k-point, VASP differed from our DFT code by a mean 0.7% in both 173 reaction energies (0.01 eV) and 100 removal energies (0.03 eV). Lower structures can still have been missed. A rebuilt layer's shift of levels depends on the structure that its search ended in, which all the methods share. In 76 such layers a second search moved it by a mean 22% (0.24 eV) in r²SCAN+rVV10, and by up to 2 eV, with a change of sign. It moved 78 plain overlayers' shifts by a mean 4%, and seven of those by 0.05 to 0.5 eV.", "doubts": ["Some of these results are doubtful; see the notes after them."], "lowest_structure_in_r²SCAN+rVV10": "Back bonds broken in the cell: 5. Added atoms that lie beneath a neighbour: 1. Atoms other than H, N, O, S and halogens that lie over 1.2 Å from the starting places that they best match: 1 Mo (up to 7.5 Å; 1 lifted by over 1.5 Å, and at most 5.2). A lifted Mo is in a nearly free MoBr₄ molecule, as its one bond to the rest is 3.02 Å long, against 2.39 for its shortest.", "reaction_energies_eV (negative is downhill)": [{"reaction": "1/2 Br₂(g) → Br(surface)", "mean_from_the_starting_surface": {"r²SCAN+rVV10": -2.19, "RPBE": -1.54, "rev-vdW-DF2": -1.95}, "methods_on_its_sign": "they agree", "mean_from_8_to_12_in_the_cell": {"r²SCAN+rVV10": -0.74, "RPBE": -0.39, "rev-vdW-DF2": -0.55}}, {"reaction": "Br(g) → Br(surface)", "mean_from_the_starting_surface": {"r²SCAN+rVV10": -3.36, "RPBE": -2.66, "rev-vdW-DF2": -3.19}, "methods_on_its_sign": "they agree"}, {"reaction": "HBr(g) → Br(surface) + 1/2 H₂(g)", "mean_from_the_starting_surface": {"r²SCAN+rVV10": -1.67, "RPBE": -1.06, "rev-vdW-DF2": -1.51}, "methods_on_its_sign": "they agree"}], "taking_off_an_atom": {"about": "The energy to take one atom of the surface into the gas, alone or with ligands from within 5 Å. PET-MAD-S ranked up to 12 unlike atoms that have enough within that reach, mostly with only their own and the nearest others, and DFT relaxed what the easiest of those left behind. That had no further search, so each value is an upper bound on its reaction's energy in this cell. A lone atom was taken from a modified site. Bonds and moves are net changes, since a like atom can drop into the hole. Only these products were tried.", "from_this_surface": [{"leaves_as": "MoBr₄(g)", "its_unpaired_electrons_in_r²SCAN+rVV10": 2, "energy_eV": {"r²SCAN+rVV10": 0.57, "RPBE": -0.53, "rev-vdW-DF2": 0.46}, "methods_on_the_sign": "they disagree, though the two with dispersion agree", "bonds_cut": {"Mo–Br": 1}, "its_ligands": "It had 4 of its 4 ligands already.", "atoms_tried": 1, "largest_move_of_the_rest_Å": 0.17, "doubts": ["Some of these results are doubtful; see the notes after them."], "notes_on_the_results": {"doubts": ["It's magnetic in r²SCAN+rVV10 (0.8 μB over all atoms) but hardly or not at all in RPBE, so that may be r²SCAN's known excess of magnetism."]}}, {"leaves_as": "MoBr₅(g)", "its_unpaired_electrons_in_r²SCAN+rVV10": 1, "energy_eV": {"r²SCAN+rVV10": 2.6, "RPBE": 0.53, "rev-vdW-DF2": 2.03}, "methods_on_the_sign": "they agree", "bonds_cut": {"Mo–Br": 2}, "net_bonds_gained_by_the_rest": {"Mo–Br": -2}, "its_ligands": "It had 5 of its 5 ligands already.", "atoms_tried": 1, "largest_move_of_the_rest_Å": 1.19, "doubts": ["Some of these results are doubtful; see the notes after them."], "with_the_rest_in_its_lowest_known_form": {"about": "Another calculation reached a lower structure of the remaining atoms, by taking MoBr₅ off the surface with added Br (12 in the cell), in another structure of that surface. Getting there from this one may take several hops, which weren't calculated.", "energy_eV": {"r²SCAN+rVV10": 2.26, "RPBE": 0.16, "rev-vdW-DF2": 1.68}, "doubts": ["Some of these results are doubtful; see the notes after them."], "notes_on_the_results": {"doubts": ["It's magnetic in r²SCAN+rVV10 (0.8 μB over all atoms) but hardly or not at all in RPBE, so that may be r²SCAN's known excess of magnetism."]}}, "notes_on_the_results": {"doubts": ["It's magnetic in r²SCAN+rVV10 (1.3 μB over all atoms) but hardly or not at all in RPBE, so that may be r²SCAN's known excess of magnetism."]}}], "from_the_starting_surface": [{"leaves_as": "Mo(g)", "its_unpaired_electrons_in_r²SCAN+rVV10": 6, "energy_eV": {"r²SCAN+rVV10": 7.0, "RPBE": 6.47, "rev-vdW-DF2": 7.65}, "methods_on_the_sign": "they agree", "bonds_cut": {"Mo–Mo": 5}, "atoms_tried": 3, "largest_move_of_the_rest_Å": 0.06, "doubts": ["Some of these results are doubtful; see the notes after them."], "notes_on_the_results": {"doubts": ["It's magnetic in r²SCAN+rVV10 (1.6 μB over all atoms) but hardly or not at all in RPBE, so that may be r²SCAN's known excess of magnetism.", "In r²SCAN+rVV10 the program warned of: unconfirmed state.", "In RPBE the program warned of: unconfirmed state.", "In rev-vdW-DF2 the program warned of: unconfirmed state."]}}]}, "the_modified_layer": {"about": "All in r²SCAN+rVV10, as means over each group. For the surface's own atoms, two numbers are the values before and after the modification. Bonds are judged by distance. A back bond joins two of the starting surface's atoms, other than H and terminal groups, and counts as broken once it's 25% longer or another atom has gone into it. ICOHP (more negative for a stronger covalent bond, and not a bond energy) and the bond order ICOBI come from our DFT code's own, still provisional projection, and compare only between bonds of the same elements. Bader's charges are left out where their basins are in doubt. Löwdin's depend on the projection, and show only trends.", "added_atoms": [{"atoms": "4 Br, bonded to 3 Mo", "height_over_those_Å": 1.95, "Bader_charge_e": -0.51, "Löwdin_charge_e": -0.16, "Br–Mo": {"length_Å": 2.717, "range_Å": [2.56, 2.87], "ICOHP_eV": -1.77, "ICOBI": 0.28}}, {"atoms": "4 Br, bonded to 1 Mo", "height_over_those_Å": 0.33, "Bader_charge_e": -0.41, "Löwdin_charge_e": -0.21, "Br–Mo": {"length_Å": 2.397, "ICOHP_eV": -4.35, "ICOBI": 1.01}}, {"atoms": "3 Br, bonded to 2 Mo", "height_over_those_Å": 2.15, "Bader_charge_e": -0.51, "Löwdin_charge_e": -0.24, "Br–Mo": {"length_Å": 2.609, "range_Å": [2.48, 2.75], "ICOHP_eV": -2.47, "ICOBI": 0.41}}, {"atoms": "1 Br, bonded to 3 Mo, with at least one of those over 0.6 Å above it", "height_over_those_Å": 0.42, "Bader_charge_e": -0.54, "Löwdin_charge_e": -0.25, "Br–Mo": {"length_Å": 2.771, "range_Å": [2.62, 3.02], "ICOHP_eV": -1.74, "ICOBI": 0.27}}], "lowest_and_highest_added_atom_over_the_starting_top_Å": [1.13, 7.52], "mean_distance_to_the_nearest_like_added_atom_Å": {"Br": 3.47}, "the_surface's_atoms": [{"atoms": "6 Mo, bonded to 1 Br of the added atoms", "rise_Å": -0.01, "Bader_charge_e": [0.05, 0.19], "change_of_Löwdin_charge_e": 0.1, "back_bonds_an_atom": {"before": 7.0, "kept": 6.7, "broken": 0.3, "new": {"Mo": 0.2}}, "kept_back_bonds": {"to": "Mo", "length_Å": [2.707, 2.713], "ICOHP_eV": [-2.11, -2.1], "ICOBI": [0.55, 0.553]}}, {"atoms": "7 Mo, bonded to 2 Br of the added atoms", "rise_Å": 0.05, "Bader_charge_e": [-0.16, 0.3], "change_of_Löwdin_charge_e": 0.19, "back_bonds_an_atom": {"before": 5.0, "kept": 4.7, "broken": 0.3, "new": {"Mo": 0.1}}, "kept_back_bonds": {"to": "Mo", "length_Å": [2.64, 2.674], "ICOHP_eV": [-2.6, -2.35], "ICOBI": [0.752, 0.674]}}, {"atoms": "1 lifted Mo, bonded to 5 Br of the added atoms", "rise_Å": 5.15, "Bader_charge_e": [-0.16, 1.58], "change_of_Löwdin_charge_e": 0.87, "size_of_the_Hirshfeld_moment_μB": [0.01, 1.6], "back_bonds_an_atom": {"before": 5.0, "kept": 0.0, "broken": 5.0}}], "broken_back_bonds_in_the_cell": 5, "the_cell's_net_and_summed_absolute_moments_μB": {"before": [0.0, 1.5], "after": [2.65, 2.9]}}, "levels_eV": {"work_function_before_and_after": {"r²SCAN+rVV10": [4.2, 5.48], "RPBE": [3.93, 5.22], "rev-vdW-DF2": [4.35, 5.43]}, "its_change": {"r²SCAN+rVV10": 1.28, "RPBE": 1.28, "rev-vdW-DF2": 1.08}}, "other_structures": {"others_that_r²SCAN+rVV10_relaxed_to_within_0.01_to_0.2_eV_a_cell": 0, "some_with_other_sites_or_bonds (which needn't be the next lowest)": [{"r²SCAN+rVV10_energy_above_this_one_eV_a_cell": 0.83, "added_atoms": "4 Br bonded to 2 Mo; 3 Br bonded to 1 Mo; 1 Br bonded to 2 Mo, with at least one of those over 0.6 Å above it; 1 Br bonded to 3 Mo; 1 Br bonded to 3 Mo, with at least one of those over 0.6 Å above it; 1 Br bonded to 4 Mo; 1 Br bonded to 4 Mo, with at least one of those over 0.6 Å above it. Broken bonds of the surface's own: 5."}, {"r²SCAN+rVV10_energy_above_this_one_eV_a_cell": 0.88, "added_atoms": "4 Br bonded to 3 Mo; 3 Br bonded to 1 Mo; 2 Br bonded to 2 Mo; 2 Br bonded to 3 Mo, with at least one of those over 0.6 Å above it; 1 Br bonded to 2 Mo, with at least one of those over 0.6 Å above it. Broken bonds of the surface's own: 5."}, {"r²SCAN+rVV10_energy_above_this_one_eV_a_cell": 1.02, "added_atoms": "5 Br bonded to 3 Mo; 3 Br bonded to 1 Mo; 3 Br bonded to 2 Mo; 1 Br bonded to 3 Mo, with at least one of those over 0.6 Å above it. Broken bonds of the surface's own: 9. New ones: 2."}]}, "structure": {"about": "Relaxed in r²SCAN+rVV10, in Cartesian Å, and without its 32 deepest atoms.", "cell": [[10.891, 0.0, 0.0], [0.0, 8.893, 0.0], [0.0, 0.0, 28.0]], "added": ["Br 0.15 0.44 18.31", "Br 8.98 2.18 15.88", "Br 10.16 7.17 15.51", "Br 2.08 1.24 15.33", "Br 5.00 0.32 13.11", "Br 10.60 4.59 13.05", "Br 10.42 0.93 12.95", "Br 7.48 2.94 12.46", "Br 7.82 7.28 12.45", "Br 1.98 7.31 12.40", "Br 4.71 5.62 12.25", "Br 2.88 2.84 11.92"], "others": ["Mo 10.75 0.56 15.93", "Mo 6.33 0.00 10.91", "Mo 9.13 4.40 10.90", "Mo 3.66 8.85 10.87", "Mo 0.80 0.06 10.83", "Mo 9.14 8.86 10.82", "Mo 0.94 4.42 10.78", "Mo 6.36 4.55 10.73", "Mo 7.27 2.19 9.75", "Mo 4.57 6.69 9.73", "Mo 1.83 6.64 9.71", "Mo 7.33 6.65 9.69", "Mo 4.55 2.22 9.68", "Mo 10.03 6.67 9.67", "Mo 10.00 2.27 9.66", "Mo 1.81 2.22 9.63", "Mo 5.49 0.00 8.45", "Mo 5.48 4.44 8.41", "Mo 0.05 4.45 8.40", "Mo 2.80 4.47 8.39", "Mo 8.21 0.01 8.39", "Mo 2.76 8.88 8.39", "Mo 0.07 0.00 8.37", "Mo 8.23 4.44 8.35", "Mo 3.67 2.21 7.18", "Mo 3.66 6.67 7.17", "Mo 9.09 2.23 7.15", "Mo 6.37 6.67 7.15", "Mo 9.10 6.66 7.15", "Mo 6.37 2.22 7.15", "Mo 0.93 6.66 7.14", "Mo 0.92 2.22 7.12"]}, "notes_on_the_results": {"doubts": ["Of the starting surface: It's magnetic in r²SCAN+rVV10 (1.5 μB over all atoms) but hardly or not at all in RPBE, so that may be r²SCAN's known excess of magnetism."]}, "run_times": ["r²SCAN+rVV10 relaxation of the starting surface in our DFT code, with other functionals' single points (64 atoms): 2,673 s on 32 vCPUs (AMD EPYC).", "r²SCAN+rVV10 relaxations of a gas in our DFT code, with other functionals' single points, 7 runs (1 to 6 atoms): 29 to 1,034 s each on 8 vCPUs (AMD EPYC).", "relaxations with the treatment undone, on the learned potential PET-MAD-S (1.6): 40 s on 32 vCPUs (AMD EPYC 9755).", "r²SCAN+rVV10 relaxations of the surfaces that products leave behind, in our DFT code, with other functionals' single points, 2 runs (63 to 70 atoms): 2,198 to 17,936 s each on 32 vCPUs (AMD EPYC, AMD EPYC 9755).", "basin hopping on the learned potentials PET-MAD-XS and PET-MAD-S (1.6), 4 runs (76 atoms): 800 to 1,579 s each on 16 vCPUs (AMD EPYC, Intel Xeon).", "random changes to structures, with no calculation, 3 runs: 4 to 7 s each on 4 vCPUs (AMD EPYC, Intel Xeon).", "relaxations with a learned potential, and not DFT, 5 runs (76 atoms): 1 to 26 s each on one shared H100.", "r²SCAN+rVV10 relaxations of a coverage's candidates in our DFT code, with other functionals' single points, 3 runs (76 atoms): 5,490 to 21,185 s each on 32 vCPUs (AMD EPYC, AMD EPYC 9755)."]}